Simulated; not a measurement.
{"formula": "Zr2P", "space_group": "Pnma", "property": "orbital make-up of the electronic states", "method": {"name": "r²SCAN, with Löwdin's projections of the states", "program": "our DFT code", "known_error": "In our tests on 61 crystals, our DFT code and VASP agreed within 0.05 eV on a centre and 1 point on a share nine times in ten, but another choice of orbitals often changes a share by 10 to 60% of itself, and typically moves a centre by 0.1 eV, or by 0.3 for an early metal's d and 0.7 for a metal's p."}, "notes": ["Our DFT code projects the states on free atoms' orbitals, made orthogonal by Löwdin's method, and our own script averages over energy, so counts and shares are approximate.", "A shell's centre is the mean energy of the middle 80% of its filled states, over all its element's atoms, and its marks are the means around their 10% and 90% points. Its count includes its share of the bonds, so a formally empty shell has one too.", "Energies are from the Fermi level, and states are counted down to −17 eV. A shell may have gaps between its marks, so its centre is a mean and needn't be a level. Weight in a distant band can pull a mark far out, and the centre too.", "Densities of states are of both spins, and are converged to about 5%, except beside narrow peaks and in dips. Those at the Fermi level are averaged over about 0.1 eV, so beside a steep edge they take in its tail.", "The rest of the states lies in shells that aren't named, such as most elements' outer s, or in no orbital, as between the atoms. Most metals' empty p shells aren't projected on, so their neighbours' counts and shares take in part of that weight."], "caution": "The crystal's structure or ground state is in some doubt; see the notes after the results.", "values": {"filled_shells": {"Zr 4d": {"electrons_per_atom": 3.2, "centre_eV": -1.74, "lower_mark_eV": -5.7, "upper_mark_eV": -0.2}, "P 3p": {"electrons_per_atom": 3.7, "centre_eV": -3.85, "lower_mark_eV": -5.1, "upper_mark_eV": -2.3}}, "states_at_the_fermi_level_per_eV_per_atom": 0.77, "mean_states_per_eV_per_atom_in_ranges_from_the_fermi_level": {"−1.5 to 0 eV": 1.07, "−0.3 to 0 eV": 0.98, "0 to 0.3 eV": 0.48, "0 to 1.5 eV": 0.43}, "shares_at_the_fermi_level_percent": {"Zr 4d": 87, "P 3p": 5, "the rest": 9}, "states_at_the_fermi_level_per_eV_per_atom_of_its_element": {"Zr 4d": 1.0, "P 3p": 0.11}}, "structure": {"cell": {"a": 7.034, "b": 3.666, "c": 8.733}, "sites": [["Zr", "4c", 0.0283, 0.25, 0.1713], ["Zr", "4c", 0.1441, 0.25, 0.5601], ["P", "4c", 0.2621, 0.25, 0.8548]], "relaxed_in": "r²SCAN", "starting_structure": "a calculated one from the Alexandria database"}, "ground_state": {"method": "r²SCAN", "program": "our DFT code", "energy_above_hull_meV_per_atom": 20, "magnetic_order": "none"}, "notes_on_the_results": {"notes": ["Within 1.5 eV of the Fermi level the density of states, per eV and atom and averaged over about 0.1 eV, is highest (1.47) at −1.15 eV. It stays above half of that from −1.38 to +0.03 eV. Within 1.5 eV of the Fermi level it is lowest (0.24) at +0.40 eV.", "The remaining notes are on the crystal's structure and ground state.", "Another structure of this formula, one built by analogy with a form of Hf₂P, in space group Pnnm, lies 18 meV per atom below the crystal.", "Another structure of this formula, one from the Materials Project in space group Cmmm, lies 14 meV per atom below the crystal."]}, "run_times": {"this_property": ["Our DFT code, r²SCAN single point with density of states (12 atoms, 200 k-points, 1,440-point k-mesh for the density of states): 33 s on 16 vCPUs (AMD EPYC)."]}}